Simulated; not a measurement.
{"series": "Crystals of M(hmds)(C5Me5)2 (hmds is C[Si](C)(C)[N-][Si](C)(C)C; C5Me5 is Cc1c(C)c(C)[c-](C)c1C)", "what_changes": "the metal M, or the crystal's form", "about": "These values are gathered from the members' own records, and the series may have further members that aren't given here. A pair of members is compared in the methods that have both. The methods disagree on it if two put it in opposite orders, each by more than any stated margin, and it's otherwise too close to tell if one is within that margin. Signs are counted likewise. A percentage is null where the mean size is within the margin. Agreement between methods doesn't show that they're right.", "quantities": [{"quantity": "the static energy of sublimation, in kJ/mol", "methods_and_checks": ["Plane-wave PAW DFT in VASP 6.6.1, at 520 eV, without spin–orbit coupling. rev-vdW-DF2 relaxed the crystal, with its cell and in its starting symmetry unless a mode at Γ proved clearly unstable, and the free molecule. r²SCAN-D4, r²SCAN+rVV10 and, in all but the dearest crystals, PBE0-D4 are single points on those structures. The compound is taken to stay this crystal and to evaporate whole: melting, other crystal forms, the loss of a ligand and decomposition weren't calculated, so a value doesn't show that it can be sublimed. In a check against measurements, rev-vdW-DF2 met our marks for enthalpies and temperatures, but missed our mark for changes between like compounds. They're mostly halides, carbonyls, cyclopentadienyls and β-diketonates, with no amide or alkoxide. Some vibrations, single points and gases' shapes were redone after its first scores. On 69 measured crystals the enthalpy's mean error was 13% in rev-vdW-DF2, 13% in r²SCAN-D4, 19% in r²SCAN+rVV10 and 11% in PBE0-D4, with biases of +8%, +3%, +17% and +3%. Part of that is the measurements', as two of one compound differ by 13% on average, in the 39 that have several. In rev-vdW-DF2 the change between 92 like pairs was off by 14 kJ/mol (81% of its mean size), with the right sign in 40 of the 53 changes of 10 kJ/mol or more. On 29, the kelvins at which a measured pressure is reached were off by 8%, 12%, 8% and 12%, in that order of methods, and the pressures by a mean 1.0, 1.6, 1.0 and 1.7 powers of ten. For the 16 metal-organics, hypothetical packings included, log10 of the calculated pressure over the measured one averaged +1.2, +1.9, +0.1 and +2.4, and 9 M(acac)3's entropies of sublimation were 12 to 20% too high, which r²SCAN+rVV10's high enthalpies offset. Hypothetical packings were off by 24% in 25 enthalpies and 15% in 6 temperatures, in rev-vdW-DF2. The worst temperature, ZrBr4's, was off by -44%."], "members": [{"member": "Y(hmds)(C5Me5)2 in P-3, hypothetical, packed as its analogue in COD 4103945", "rev-vdW-DF2": 147.1, "r²SCAN-D4": 127.0, "r²SCAN+rVV10": 151.3, "PBE0-D4": 119.5}, {"member": "La(hmds)(C5Me5)2 in P-3, COD 4103945", "rev-vdW-DF2": 150.2, "r²SCAN-D4": 129.8, "r²SCAN+rVV10": 153.1, "PBE0-D4": 123.4}, {"member": "Gd(hmds)(C5Me5)2 in P-3, hypothetical, packed as its analogue in COD 4103945", "rev-vdW-DF2": 148.1, "r²SCAN-D4": 128.1, "r²SCAN+rVV10": 152.3, "PBE0-D4": 121.5}, {"member": "Lu(hmds)(C5Me5)2 in P-3, hypothetical, packed as its analogue in COD 4103945", "rev-vdW-DF2": 147.0, "r²SCAN-D4": 126.3, "r²SCAN+rVV10": 151.3, "PBE0-D4": 118.6}], "agreement": {"margin": 2.0, "all methods": {"on_each_member's_sign": {"agree": 4, "disagree": 0}, "on_each_pair's_order": {"agree": 0, "disagree": 0, "too_close_to_tell": 6}}, "r²SCAN-D4 against rev-vdW-DF2": {"on_each_member's_sign": {"agree": 4, "disagree": 0}, "on_each_pair's_order": {"agree": 2, "disagree": 0, "too_close_to_tell": 4}, "mean_difference": -20.3, "mean_absolute_difference_as_percent_of_the_mean_size": 13.7, "mean_absolute_difference_in_changes_between_members_as_percent_of_their_mean_size": null}, "r²SCAN+rVV10 against rev-vdW-DF2": {"on_each_member's_sign": {"agree": 4, "disagree": 0}, "on_each_pair's_order": {"agree": 0, "disagree": 0, "too_close_to_tell": 6}, "mean_difference": 3.9, "mean_absolute_difference_as_percent_of_the_mean_size": 2.6, "mean_absolute_difference_in_changes_between_members_as_percent_of_their_mean_size": null}, "PBE0-D4 against rev-vdW-DF2": {"on_each_member's_sign": {"agree": 4, "disagree": 0}, "on_each_pair's_order": {"agree": 2, "disagree": 0, "too_close_to_tell": 4}, "mean_difference": -27.3, "mean_absolute_difference_as_percent_of_the_mean_size": 18.5, "mean_absolute_difference_in_changes_between_members_as_percent_of_their_mean_size": null}}}]}